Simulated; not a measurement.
{"series": "Al adatoms at steps of Zr", "what_changes": "the step", "about": "These values are gathered from the members' own records, and the series may have further members that aren't given here. A pair of members is compared in the methods that have both. The methods disagree on it if two put it in opposite orders, each by more than any stated margin, and it's otherwise too close to tell if one is within that margin. Signs are counted likewise. A percentage is null where the mean size is within the margin. Agreement between methods doesn't show that they're right.", "quantities": [{"quantity": "barrier for hopping along the step's foot, in eV", "methods_and_checks": ["Plane-wave PAW in the DFT code. Sites and paths were searched on a learned potential that was corrected to each member's first method, and were converged in every semilocal one, while any hybrid's values are single points. The steps lie only four to six rows apart, and wider terraces weren't tried. That, the slab's thinness and its k-mesh can each move a small value by a large part of itself. A barrier for hopping is the highest saddle on the lowest route that was found from the adatom's lowest site to a copy of it, less that site's energy. Against 5 measured barriers along steps, r²SCAN+rVV10's median error is 35% (0.27 eV), and against 10 measured Ehrlich–Schwoebel barriers it is 0.15 eV (120% of their mean size), with 0.68 eV the worst. PBEsol's are 39% and 136%, and RPBE's 30% and 98%. Always guessing the median measured value would err by 18% and 0.05 eV (44%), so both miss our marks. It was noticed afterwards that one measured descent probably counts from a trap at the step's brink. Counted so, r²SCAN+rVV10's median error falls to 0.10 eV (85%), which still misses. Real steps have kinks, at which descent can be easier."], "members": [{"member": "a B step (with a triangular microfacet) of Zr(0001)", "note": "Its own record lists a doubt.", "PBEsol": 0.235, "r²SCAN+rVV10": 0.374, "RPBE": 0.29}, {"member": "an A step (with a square microfacet) of Zr(0001)", "note": "Its own record lists a doubt.", "PBEsol": 0.431, "r²SCAN+rVV10": 0.475, "RPBE": 0.466}], "agreement": {"margin": 0.02, "all methods": {"on_each_member's_sign": {"agree": 2, "disagree": 0}, "on_each_pair's_order": {"agree": 1, "disagree": 0}}, "r²SCAN+rVV10 against PBEsol": {"on_each_member's_sign": {"agree": 2, "disagree": 0}, "on_each_pair's_order": {"agree": 1, "disagree": 0}, "mean_difference": 0.0915, "mean_absolute_difference_as_percent_of_the_mean_size": 27.5, "mean_absolute_difference_in_changes_between_members_as_percent_of_their_mean_size": 48.5}, "RPBE against PBEsol": {"on_each_member's_sign": {"agree": 2, "disagree": 0}, "on_each_pair's_order": {"agree": 1, "disagree": 0}, "mean_difference": 0.045, "mean_absolute_difference_as_percent_of_the_mean_size": 13.5, "mean_absolute_difference_in_changes_between_members_as_percent_of_their_mean_size": 10.2}}}, {"quantity": "Ehrlich–Schwoebel barrier, by a hop, in eV", "methods_and_checks": ["Plane-wave PAW in the DFT code. Sites and paths were searched on a learned potential that was corrected to each member's first method, and were converged in every semilocal one, while any hybrid's values are single points. The steps lie only four to six rows apart, and wider terraces weren't tried. That, the slab's thinness and its k-mesh can each move a small value by a large part of itself. An Ehrlich–Schwoebel barrier is the descent's saddle less that of the terrace's hop. Against 5 measured barriers along steps, r²SCAN+rVV10's median error is 35% (0.27 eV), and against 10 measured Ehrlich–Schwoebel barriers it is 0.15 eV (120% of their mean size), with 0.68 eV the worst. PBEsol's are 39% and 136%, and RPBE's 30% and 98%. Always guessing the median measured value would err by 18% and 0.05 eV (44%), so both miss our marks. It was noticed afterwards that one measured descent probably counts from a trap at the step's brink. Counted so, r²SCAN+rVV10's median error falls to 0.10 eV (85%), which still misses. Real steps have kinks, at which descent can be easier."], "members": [{"member": "a B step (with a triangular microfacet) of Zr(0001)", "note": "Its own record lists a doubt.", "PBEsol": 0.926, "r²SCAN+rVV10": 0.781, "RPBE": 0.769}, {"member": "an A step (with a square microfacet) of Zr(0001)", "note": "Its own record lists a doubt.", "PBEsol": 1.042, "r²SCAN+rVV10": 0.932, "RPBE": 0.918}], "agreement": {"margin": 0.02, "all methods": {"on_each_member's_sign": {"agree": 2, "disagree": 0}, "on_each_pair's_order": {"agree": 1, "disagree": 0}}, "r²SCAN+rVV10 against PBEsol": {"on_each_member's_sign": {"agree": 2, "disagree": 0}, "on_each_pair's_order": {"agree": 1, "disagree": 0}, "mean_difference": -0.128, "mean_absolute_difference_as_percent_of_the_mean_size": 13.0, "mean_absolute_difference_in_changes_between_members_as_percent_of_their_mean_size": 30.2}, "RPBE against PBEsol": {"on_each_member's_sign": {"agree": 2, "disagree": 0}, "on_each_pair's_order": {"agree": 1, "disagree": 0}, "mean_difference": -0.141, "mean_absolute_difference_as_percent_of_the_mean_size": 14.3, "mean_absolute_difference_in_changes_between_members_as_percent_of_their_mean_size": 28.4}}}, {"quantity": "Ehrlich–Schwoebel barrier, by exchange, in eV", "methods_and_checks": ["Plane-wave PAW in the DFT code. Sites and paths were searched on a learned potential that was corrected to each member's first method, and were converged in every semilocal one, while any hybrid's values are single points. The steps lie only four to six rows apart, and wider terraces weren't tried. That, the slab's thinness and its k-mesh can each move a small value by a large part of itself. An Ehrlich–Schwoebel barrier is the descent's saddle less that of the terrace's hop. Against 5 measured barriers along steps, r²SCAN+rVV10's median error is 35% (0.27 eV), and against 10 measured Ehrlich–Schwoebel barriers it is 0.15 eV (120% of their mean size), with 0.68 eV the worst. PBEsol's are 39% and 136%, and RPBE's 30% and 98%. Always guessing the median measured value would err by 18% and 0.05 eV (44%), so both miss our marks. It was noticed afterwards that one measured descent probably counts from a trap at the step's brink. Counted so, r²SCAN+rVV10's median error falls to 0.10 eV (85%), which still misses. Real steps have kinks, at which descent can be easier."], "members": [{"member": "a B step (with a triangular microfacet) of Zr(0001)", "note": "Its own record lists a doubt.", "PBEsol": -0.111, "r²SCAN+rVV10": -0.206, "RPBE": -0.148}, {"member": "an A step (with a square microfacet) of Zr(0001)", "note": "Its own record lists a doubt.", "PBEsol": -0.01, "r²SCAN+rVV10": -0.063, "RPBE": -0.002}], "agreement": {"margin": 0.02, "all methods": {"on_each_member's_sign": {"agree": 1, "disagree": 0, "too_close_to_tell": 1}, "on_each_pair's_order": {"agree": 1, "disagree": 0}}, "r²SCAN+rVV10 against PBEsol": {"on_each_member's_sign": {"agree": 1, "disagree": 0, "too_close_to_tell": 1}, "on_each_pair's_order": {"agree": 1, "disagree": 0}, "mean_difference": -0.074, "mean_absolute_difference_as_percent_of_the_mean_size": 122.3, "mean_absolute_difference_in_changes_between_members_as_percent_of_their_mean_size": 41.6}, "RPBE against PBEsol": {"on_each_member's_sign": {"agree": 1, "disagree": 0, "too_close_to_tell": 1}, "on_each_pair's_order": {"agree": 1, "disagree": 0}, "mean_difference": -0.0145, "mean_absolute_difference_as_percent_of_the_mean_size": 37.2, "mean_absolute_difference_in_changes_between_members_as_percent_of_their_mean_size": 44.6}}}, {"quantity": "energy at the step's foot, from the terrace, in eV", "methods_and_checks": ["Plane-wave PAW in the DFT code. Sites and paths were searched on a learned potential that was corrected to each member's first method, and were converged in every semilocal one, while any hybrid's values are single points. The steps lie only four to six rows apart, and wider terraces weren't tried. That, the slab's thinness and its k-mesh can each move a small value by a large part of itself. It is negative where the step's foot binds the adatom more strongly than the terrace does. It wasn't checked against measurements."], "members": [{"member": "a B step (with a triangular microfacet) of Zr(0001)", "note": "Its own record lists a doubt.", "PBEsol": -0.708, "r²SCAN+rVV10": -0.858, "RPBE": -0.697}, {"member": "an A step (with a square microfacet) of Zr(0001)", "note": "Its own record lists a doubt.", "PBEsol": -0.791, "r²SCAN+rVV10": -0.844, "RPBE": -0.711}], "agreement": {"margin": 0.02, "all methods": {"on_each_member's_sign": {"agree": 2, "disagree": 0}, "on_each_pair's_order": {"agree": 0, "disagree": 0, "too_close_to_tell": 1}}, "r²SCAN+rVV10 against PBEsol": {"on_each_member's_sign": {"agree": 2, "disagree": 0}, "on_each_pair's_order": {"agree": 0, "disagree": 0, "too_close_to_tell": 1}, "mean_difference": -0.101, "mean_absolute_difference_as_percent_of_the_mean_size": 13.5, "mean_absolute_difference_in_changes_between_members_as_percent_of_their_mean_size": 116.9}, "RPBE against PBEsol": {"on_each_member's_sign": {"agree": 2, "disagree": 0}, "on_each_pair's_order": {"agree": 0, "disagree": 0, "too_close_to_tell": 1}, "mean_difference": 0.0455, "mean_absolute_difference_as_percent_of_the_mean_size": 6.1, "mean_absolute_difference_in_changes_between_members_as_percent_of_their_mean_size": 83.1}}}, {"quantity": "adsorption energy at the step's foot, in eV", "methods_and_checks": ["Plane-wave PAW in the DFT code. Sites and paths were searched on a learned potential that was corrected to each member's first method, and were converged in every semilocal one, while any hybrid's values are single points. The steps lie only four to six rows apart, and wider terraces weren't tried. That, the slab's thinness and its k-mesh can each move a small value by a large part of itself. An adsorption energy is from the clean slab and the free atom, and is negative where the atom binds. Against 26 measured adsorption energies of metal atoms, nearly all on metals, r²SCAN+rVV10's median error is 26% (0.53 eV; always guessing the measured median gives 15%), and it binds too strongly in 21. That misses our mark of 10%."], "members": [{"member": "a B step (with a triangular microfacet) of Zr(0001)", "note": "Its own record lists a doubt.", "PBEsol": -4.462, "r²SCAN+rVV10": -4.51, "RPBE": -3.868}, {"member": "an A step (with a square microfacet) of Zr(0001)", "note": "Its own record lists a doubt.", "PBEsol": -4.457, "r²SCAN+rVV10": -4.454, "RPBE": -3.82}], "agreement": {"margin": 0.02, "all methods": {"on_each_member's_sign": {"agree": 2, "disagree": 0}, "on_each_pair's_order": {"agree": 0, "disagree": 0, "too_close_to_tell": 1}}, "r²SCAN+rVV10 against PBEsol": {"on_each_member's_sign": {"agree": 2, "disagree": 0}, "on_each_pair's_order": {"agree": 0, "disagree": 0, "too_close_to_tell": 1}, "mean_difference": -0.0225, "mean_absolute_difference_as_percent_of_the_mean_size": 0.6, "mean_absolute_difference_in_changes_between_members_as_percent_of_their_mean_size": null}, "RPBE against PBEsol": {"on_each_member's_sign": {"agree": 2, "disagree": 0}, "on_each_pair's_order": {"agree": 0, "disagree": 0, "too_close_to_tell": 1}, "mean_difference": 0.615, "mean_absolute_difference_as_percent_of_the_mean_size": 13.8, "mean_absolute_difference_in_changes_between_members_as_percent_of_their_mean_size": null}}}]}